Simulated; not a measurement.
{"step": "SiCl2CH2CHCH2* → CH2CHCH2* + SiCl2*", "face": "CoSi(100)", "about": "Part of a network of reactions for the thermal atomic layer deposition of CoSi on itself. The slab was cut from the crystal at rev-vdW-DF2's lattice (a = 4.419 Å), and is 7.5 Å thick, with its lowest 50% of atoms held and Co and Si outermost. In rev-vdW-DF2 it had the lowest surface energy, by only 1 to 3%, of 29 endings of 6 low-index faces that aren't polar, each in its smallest cell, at chemical potentials midway between those of the film's equilibria with its two neighbouring solids. In rev-vdW-DF2's tests of this slab with Cl, CO and an adatom, a finer k-mesh than the energies' moved an energy of adsorption by up to 0.008 eV (0.5%), a wider cell (where the site was the same) by 0.005 eV (0.3%), and more held layers by 0.01 eV (0.7%), where the percentages are of those energies' mean size. The clean slab has no moment in rev-vdW-DF2, but r²SCAN+rVV10 has a magnetic state that is 20 meV an atom lower, which isn't used.", "method": "Plane-wave PAW DFT in our DFT code. rev-vdW-DF2 made the structures and vibrations, from starts that learned potentials proposed, and r²SCAN+rVV10, optB88-vdW and RPBE are single points on those structures. optB88-vdW is close kin to rev-vdW-DF2, so their agreement shows little, and RPBE has no dispersion, so it binds large fragments too weakly. A star marks what is adsorbed. Each fragment is alone in its cell on a clean face, where a film that grows is crowded and rough. Energies are electronic, with no zero-point energy unless they say so. The slab is Co48Si48, with its lowest 48 atoms held, in a cell of 1.17 nm² by 25 Å, with a dipole correction. Its k-mesh is 2×2 shifted for structures and 3×3 for energies, which are extrapolated from a Gaussian smearing of 0.2 eV. Each energy had a search for lower electronic states. rev-vdW-DF2's also tested for a magnet, and the other methods have spin only where it found one. Wavenumbers are with the slab held still, so by the reduced mass the stretch of a bond to one of its atoms is too low, by up to about half where that atom is much the lighter. Reactants and products are each at their lowest found, and apart, from runs that aren't among those timed here. Atoms count as bonded within 1.22 times the sum of their covalent radii plus 0.1 Å, and hollows of different stacking aren't told apart.", "search": "The learned potential PET-MAD began 18 scans and 40 guesses with the bonds half made, and refined the lowest, which it also tried at 24 other places. Another learned potential climbed from 32 copies of the lowest tops. DFT tried 3 of the lowest paths, and a lower one may exist. Moves between sites and conformers are taken to be faster than the step. One calculator jumped between all these structures, which is the likely cause of any warning on its trajectory's energy.", "known_errors": ["Against 15 barriers of small molecules on Ru, Rh, Ir and NiAl, derived from measurements (three are those of functionals that match molecular beams, one of them RPBE), the mean absolute error was 0.41 eV (46% of the mean size) in rev-vdW-DF2, 0.50 (55%) in r²SCAN+rVV10, 0.35 (39%) in optB88-vdW and 0.16 (18%) in RPBE. On average rev-vdW-DF2 put the 7 from the gas 0.56 eV (77%) too low, the 5 splittings on the surface 0.29 eV (31%) too low and the 3 recombinations 0.28 eV (22%) too high. In rev-vdW-DF2, 29 differences between them of over 0.2 eV (0.87 on average) were 58% off, and 86% had the right sign. So rev-vdW-DF2 missed our pass mark (0.2 eV and 25%, with differences under 50% off and 85% right in sign). RPBE met it. Trends between faces are barely tested. No measured case had a halogen, a precursor or a large ligand, or was on Mo or a silicide.", "A random 162 steps were searched again on PET-MAD alone, about three times as hard and from another seed. In rev-vdW-DF2 its top was over 0.1 eV lower (about 14% of a typical barrier) in 24, and that much higher in 11. Only 10 of the lower ones were converged saddles that lead to the products, and those were at most 0.5 eV lower.", "As a test of the program alone, VASP made r²SCAN+rVV10 single points on the same structures for 1099 steps of smaller fragments without spin. Its barriers differed from our DFT code's by a mean 0.004 eV (0.6% of their mean size), and by at most 0.03."], "outcome": "The top is a saddle that was converged on DFT's forces, with a negative curvature along its mode. DFT relaxations from its two sides gave the structures before and after it. Those could stop at 0.05 eV/Å, so either may be a shelf and no true minimum.", "top_above_the_reactants_eV": {"rev-vdW-DF2": 0.77, "r²SCAN+rVV10": 0.81, "optB88-vdW": 0.88, "RPBE": 0.91, "range": "0.14 eV, 17% of their mean size (0.11 eV without RPBE)"}, "reaction_energy_eV": {"rev-vdW-DF2": 0.32, "r²SCAN+rVV10": 0.23, "optB88-vdW": 0.46, "RPBE": 0.46, "range": "0.23 eV, 63% of their mean size (0.23 eV without RPBE)", "signs": "agree"}, "rates": {"about": "By transition-state theory, at kT/h over the highest in free energy of the top and the two sides, with no tunnelling, diffusion or count of equivalent paths. Where two fragments meet, a constant is per site, and is to be multiplied by both coverages. The adsorbate's atoms vibrate harmonically on a rigid slab, with imaginary modes and those under 50 cm⁻¹ raised to that, which understates the entropy of what is loosely bound.", "°C": [200, 300, 400], "forward": {"rev-vdW-DF2_zero_point_change_to_the_top_eV": -0.03, "rev-vdW-DF2_prefactor_over_the_top_at_300_°C_per_s": "2.9e+12", "log10_rate_constant_per_s": {"rev-vdW-DF2": [4.5, 6.0, 7.0], "r²SCAN+rVV10": [4.2, 5.7, 6.7], "optB88-vdW": [3.4, 5.1, 6.2], "RPBE": [3.1, 4.8, 5.9], "range": [1.4, 1.2, 1.1], "range_without_RPBE": [1.1, 0.9, 0.8]}}, "backward": {"rev-vdW-DF2_zero_point_change_to_the_top_eV": -0.02, "rev-vdW-DF2_prefactor_over_the_top_at_300_°C_per_s": "2.9e+12", "log10_rate_constant_per_s": {"rev-vdW-DF2": [7.7, 8.6, 9.2], "r²SCAN+rVV10": [6.5, 7.5, 8.3], "optB88-vdW": [8.2, 8.9, 9.5], "RPBE": [7.8, 8.6, 9.2], "range": [1.7, 1.4, 1.2], "range_without_RPBE": [1.7, 1.4, 1.2]}}}, "in_rev-vdW-DF2": {"apart": {"SiCl2CH2CHCH2*": "C to 1 Co (×2); Si to 1 Co", "CH2CHCH2*": "C to 1 Si; C to 1 Co (×2)", "SiCl2*": "Cl to 1 Co; Si to 2 Co and 1 Si"}, "along_the_path": {"before": {"eV_against_the_top_on_the_structures_mesh": -0.62, "parting_C6–Si9_Å": 1.95, "bonded": "C to 1 Co (×2); Si to 1 Co and 1 Si; Cl to 1 Co"}, "top": {"eV_against_the_top_on_the_structures_mesh": 0.0, "parting_C6–Si9_Å": 2.5, "bonded": "C to 1 Co (×2); C to 1 Si; Si to 1 Co and 1 Si; Cl to 1 Co"}, "after": {"eV_against_the_top_on_the_structures_mesh": -0.22, "parting_C6–Si9_Å": 3.38, "bonded": "C to 1 Co (×2); C to 1 Si; Si to 1 Co and 2 Si; Cl to 1 Co"}}, "at_the_top": {"bonds_to_the_slab_Å": {"C1–Co(s)": [2.08], "C4–Co(s)": [2.09], "C6–Si(s)": [2.07], "Si9–Co(s)": [2.11], "Si9–Si(s)": [2.66], "Cl10–Co(s)": [2.49]}, "own_bonds_Å": {"C1–C4": 1.41, "C4–C6": 1.5, "Si9–Cl10": 2.21, "Si9–Cl11": 2.09}, "bader_charge_e": -0.54, "bader_charges_e": {"C1": -0.15, "C4": -0.13, "C6": -0.59, "Si9": 1.53, "Cl10": -0.68, "Cl11": -0.72}, "work_function_eV": {"clean": 4.79, "with_it": 4.64}, "d_band_centre_of_the_bonded_atoms_when_clean_eV": -1.05, "largest_move_of_a_slab_atom_Å": 0.19, "wavenumbers_cm-1": "140i 51 73 99 110 131 169 186 212 232 304 336 372 434 481 530 653 748 870 910 929 978 1081 1131 1208 1345 1387 1449 2913 2989 3001 3031 3090", "structure_Å": "C1 0.00 0.00 2.09; H2 -0.98 -0.38 2.38; H3 0.20 1.03 2.38; C4 1.08 -0.91 2.01; H5 2.09 -0.52 2.19; C6 0.94 -2.40 2.14; H7 -0.10 -2.75 2.07; H8 1.34 -2.75 3.10; Si9 2.86 -3.98 1.88; Cl10 1.43 -5.63 2.25; Cl11 3.59 -3.74 3.82; Co(s) 0.52 -0.27 0.10; Si(s) 1.52 -2.46 0.15; Co(s) 3.67 -3.51 -0.02; Co(s) 0.61 -6.47 0.06"}}, "run_times": ["a search for a fragment's poses with the learned potential PET-MAD (107 atoms): 289 s on 16 vCPUs (AMD EPYC).", "a search for a step's saddles with the learned potential PET-MAD (107 atoms): 1,352 s on 16 vCPUs (AMD EPYC).", "rev-vdW-DF2 search for a saddle and its ends in our DFT code, with the learned potential PET-MAD choosing the steps, 2 runs (107 atoms): 366 to 463 s each on 16 vCPUs (AMD EPYC).", "rev-vdW-DF2 relaxation of a slab in our DFT code (96 atoms): 26 s on 16 vCPUs (AMD EPYC).", "rev-vdW-DF2 single point on a slab in our DFT code, with a search for lower electronic states, 3 runs (96 to 107 atoms): 18 to 390 s each on 16 vCPUs (AMD EPYC).", "r²SCAN+rVV10 single point on a slab in our DFT code, with a search for lower electronic states, 2 runs (96 to 107 atoms): 155 to 173 s each on 16 vCPUs (AMD EPYC).", "optB88-vdW single point on a slab in our DFT code, with a search for lower electronic states, 2 runs (96 to 107 atoms): 42 to 66 s each on 16 vCPUs (AMD EPYC).", "RPBE single point on a slab in our DFT code, with a search for lower electronic states, 2 runs (96 to 107 atoms): 36 to 70 s each on 16 vCPUs (AMD EPYC).", "searches for saddles and their ends with a learned potential, and not DFT (107 atoms): 30 s on one shared H100.", "rev-vdW-DF2 force constants of an adsorbate by finite differences in our DFT code, 2 runs (107 atoms): 413 to 741 s each on 16 vCPUs (AMD EPYC)."]}